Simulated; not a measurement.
{"formula": "GaBr3", "space_group": "P2_1/c", "property": "relaxed structure and ground state", "method": {"name": "MS2", "program": "VASP 6.6.1", "in_general": "The crystal is relaxed with density functional theory in VASP, a plane-wave PAW code, using MS2, a meta-GGA functional, with spin. DFT starts from a learned potential's guess (PET-MAD or PET-OMat) where that lies near the starting structure, and from the starting structure too where the guess goes far. A few collinear magnetic orders are tried wherever a moment survives, and the relaxation keeps the starting symmetry unless such an order lowers it. All this is at 0 K, for perfectly ordered crystals, without zero-point energy, spin–orbit coupling, a Hubbard U or long-range dispersion forces. VASP gives the energies, forces and stresses, and our own optimiser moves the atoms and the cell, with the stress corrected for the finite cutoff. In our tests, runs on one structure settled in states up to 0.17 eV per atom apart, and volumes were up to 8% too small."}, "structure": {"cell": {"a": 9.123, "b": 5.933, "c": 11.401, "beta": 108.09}, "sites": [["Ga", "4e", 0.1959, 0.0051, 0.0488], ["Br", "4e", 0.0025, 0.7138, 0.3906], ["Br", "4e", 0.3192, 0.2588, 0.4542], ["Br", "4e", 0.3252, 0.7258, 0.7054]], "relaxed_in": "MS2", "starting_structure": "a measured one from the Crystallography Open Database", "before_relaxation": {"space_group": "P2_1/c", "cell": {"a": 8.874, "b": 5.637, "c": 11.006, "beta": 107.81}, "sites": [["Ga", "4e", 0.2005, 0.0022, 0.0496], ["Br", "4e", 0.0014, 0.7233, 0.385], ["Br", "4e", 0.3276, 0.2485, 0.4531], ["Br", "4e", 0.3297, 0.7439, 0.7096]]}}, "values": {"volume_Å3_per_atom": 36.66, "density_g_per_cm3": 3.5, "formation_energy_eV_per_atom": -0.818, "band_gap_eV": 3.91, "least_direct_gap_eV": 3.91, "magnetic_order": "none"}, "measured": ["Measured at an unlisted temperature: a = 8.874 Å, b = 5.637 Å, c = 11.006 Å and β = 107.81° (Zeitschrift für Kristallographie 219, 88, 2004; COD 8103998). The relaxed volume is 11.9% larger. In the measured cell, the relaxed fractional coordinates put every atom within 0.12 Å of its measured place."], "notes_on_the_results": {"notes": ["Relaxed GaBr₃: space group P2_1/c, 16 atoms in the primitive cell, 36.66 Å³ per atom, 3.50 g/cm³", "Neighbours: Ga has 4 Br (2 at 2.27, 1 at 2.46 and 1 at 2.47 Å) [GaBr₄ tetrahedron, angles 93 to 122°]. Br1 has 2 Ga at 2.46 and 2.47 Å (87° apart). Br2 has 1 Ga at 2.27 Å. Br3 has 1 Ga at 2.27 Å. The shortest Ga–Ga distance is 3.40 Å.", "The strongest bonds, judged by their lengths, form separate Ga₂Br₆ groups, and the shortest contact between those is Br–Br at 4.05 Å.", "Formation energy: −0.818 eV per atom, from α-Ga (space group Cmce) and solid Br₂ (space group Cmce).", "Magnetism: no moments survive from a start with parallel spins.", "Band gap (MS2): 3.91 eV, direct, at Γ. The valence bands are as high at a point near k = (0.38, 0.38, 0.33), to within 0.01 eV. Here k is in the reciprocal axes of the conventional cell."]}, "run_times": {"this_calculation": ["VASP, MS2 single point (16 atoms, 12 k-points, spin-polarised, light settings): 3.8 min on 16 vCPUs (AMD EPYC).", "The learned potential PET-OMat, finite-difference Hessian to precondition DFT's relaxation, 2 runs (16 atoms): 9 to 11 s each on 4 vCPUs (AMD EPYC).", "VASP, MS2 relaxation, 2 runs (16 atoms): 18 min (36 k-points, 5 steps) and 40 min (12 k-points, 11 steps) on 16 vCPUs (AMD EPYC).", "VASP, MS2 single point with band energies (16 atoms, 24 k-points, bands at 65 k-points): 12 min on 16 vCPUs (AMD EPYC).", "Together these used 20 vCPU-hours."]}}